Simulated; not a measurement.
{"formula": "GeSb4Se4", "space_group": "P-3m1", "property": "surface energy and work function", "of": {"face": "(0 0 0 1)", "terminations": ["Sb, with Sb at 1.61 Å beneath it as cut", "Se, with Sb at 1.53 Å beneath it as cut"]}, "method": {"name": "r²SCAN+rVV10 on a slab", "program": "dft", "known_error": "In our r²SCAN tests, work functions were 0.2 eV too low on average and up to 0.7 (37 faces of 16 crystals), and five elements' mean surface energies within 21% of measurement; compounds' are untested."}, "notes": ["The surface stress is rough: in our test on one face of a metal, it went from 0.8 to 1.9 N/m with the mesh and the thickness.", "Layers, chains or molecules can stay where the learned potential left them, with forces under the limit, so the outer atoms' moves are unsure.", "The cut breaks no bond between nearest neighbours.", "The slab's two sides differ, so its energy and stress are their means, and any pair of numbers is in the order of the terminations.", "The slab is bare and stoichiometric. A learned potential (PET-OMat) chose its cut and starting positions, from which r²SCAN+rVV10 relaxed it, with its middle held. A reconstruction may have been missed, and no other thickness was tried.", "The values leave out spin–orbit coupling.", "The remaining notes are on the crystal's structure and ground state.", "The ground state's two gaps alone don't show whether spin–orbit coupling has inverted the bands."], "caution": "Some of these results are doubtful; see the notes after them.", "structure": {"cell": {"a": 4.074, "c": 17.023}, "sites": [["Ge", "1a", 0, 0, 0], ["Sb", "2d", "1/3", "2/3", 0.2009], ["Sb", "2d", "1/3", "2/3", 0.5474], ["Se", "2c", 0, 0, 0.2906], ["Se", "2d", "1/3", "2/3", 0.9084]], "relaxed_in": "r²SCAN+rVV10", "starting_structure": "a calculated one, made by putting other elements into a structure from the Materials Project or the Crystallography Open Database and relaxing it with the learned potential PET-OMat", "slab": {"atoms": 9, "thickness_A": 17.0, "surface_cell": {"a": 4.07, "b": 4.07, "gamma": 120.0}}}, "values": {"mean_surface_energy_J_per_m2": 0.18, "cleavage_energy_meV_per_A2": 22.5, "work_function_eV": null, "mean_tensile_surface_stress_averaged_over_directions_N_per_m": 0.6, "outer_atoms_move_out_from_slab_middle_A": [{"Sb": 0.05}, {"Se": 0.0}]}, "ground_state": {"method": "r²SCAN+rVV10", "program": "dft", "energy_above_hull_meV_per_atom": 36, "magnetic_order": "none"}, "notes_on_the_results": {"notes": ["The crystal has next to no gap, but the slab has one of 0.32 eV, and its Fermi level is taken at the middle of that. So its levels are unreliable, and aren't given as values.", "The remaining notes are on the crystal's structure and ground state.", "The ground state's bands, in r²SCAN+rVV10, touch or overlap only slightly, and that functional can close a real gap."]}, "run_times": {"this_property": ["The learned potential PET-OMat, first guess at the structure, which DFT may not use (9 atoms): 10 s on 4 vCPUs (Intel Xeon).", "The learned potential PET-OMat, screening and relaxations of candidate slabs (at most 128 atoms, 14 faces): 8.0 min on 16 vCPUs (AMD EPYC).", "r²SCAN+rVV10 relaxation in a fixed cell (9 atoms, 81 k-points, cell with vacuum, 5 steps): 11 s on 16 vCPUs (AMD EPYC).", "r²SCAN+rVV10 single point, 2 runs (9 atoms): 17 s (784 k-points) and 25 s (196 k-points, cell with vacuum) on 4 vCPUs (AMD EPYC).", "r²SCAN+rVV10 single point with band energies (9 atoms, 196 k-points, bands at 16 k-points, cell with vacuum): 10 s on 16 vCPUs (AMD EPYC).", "Together these used 2.3 vCPU-hours."]}}